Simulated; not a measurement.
{"formula": "Ca3BiRu4O14", "space_group": "R-3m", "property": "magnetocrystalline anisotropy and orbital moments", "method": {"name": "r²SCAN with spin–orbit coupling, in the projected form, by second variation, without the spins' canting", "program": "dft", "known_error": "Our tests hardly cover such a crystal, and so don't give its error. r²SCAN has no unique form for spins that can tilt. On 60 random magnets with small cells, in the DFT code but with older PAW data and coarser k-meshes, the spin–orbit part in its multicollinear form, which we trust less, differed from the projected form's by a median of 21%, and had the other sign for 6."}, "notes": ["These values belong to the calculated collinear order, which may well not be the real one, and another order would have others.", "With so heavy an element, second variation can be a third off a self-consistent result.", "With 4d and 5d ions we have set three insulators against measurements, whose sizes are uncertain by a factor of two or three. For SrRu₂O₆ and NaOsO₃ r²SCAN gave the measured easy axis, but a smaller size, by up to about five times, or fifteen with canting left out. For (NH₄)₂ReF₆, with rubidium standing in for its ammonium, it gave about twice the size that a powder's susceptibility suggests, and the other sign.", "The anisotropy is for 0 K, and includes the dipolar energy. We haven't tested the orbital moments against measurements.", "The remaining notes are on the crystal's structure and ground state.", "With spin–orbit coupling a gap in r²SCAN is usually too narrow, so it needn't be nearer the real one than the gap without.", "The magnetic orders were compared without spin–orbit coupling, which is strong on Ru, and can change which is lowest.", "r²SCAN can choose the wrong magnetic order, or give one to a crystal that really has none."], "caution": "The crystal's structure or ground state is in some doubt; see the notes after the results.", "values": {"anisotropy_constant_MJ_per_m3": -4.16, "anisotropy_energy_meV_per_magnetic_atom": -1.7, "easy_plane_at_right_angles_to": "[−0.06 0.06 1]", "direction_is_clear_of_the_known_error": null, "orbital_moments_μB": {"spins along [−0.06 0.06 1]": {"Ru1": -0.003, "Ru2": 0.008, "O2": 0.005}, "spins along [1 −1 0.03]": {"Ru1": -0.004, "Ru2": 0.017, "O2": 0.004}}}, "structure": {"cell": {"a": 7.201, "c": 17.653}, "sites": [["Ca", "9d", 0.5, 0, 0.5], ["Bi", "3a", 0, 0, 0], ["Ru", "3b", 0, 0, 0.5], ["Ru", "9e", 0.5, 0, 0], ["O", "6c", 0, 0, 0.1225], ["O", "18h", 0.1314, 0.8686, 0.4403], ["O", "18h", 0.1372, 0.8628, 0.6888]], "relaxed_in": "r²SCAN", "starting_structure": "a guess, made by putting other elements into another crystal's structure, and relaxing or resizing it with learned potentials"}, "ground_state": {"method": "r²SCAN", "program": "dft", "energy_above_hull_meV_per_atom": 0, "magnetic_order": "antiferromagnetic"}, "notes_on_the_results": {"notes": ["In the calculated order, spins are opposed in 2/3 of the Ru2–Ru2 pairs at 3.60 Å and in 2/3 of the Ru1–Ru2 pairs at 3.60 Å. An element's sites are numbered as they come in the structure. The real crystal's pattern can be another.", "These values may be far off, even in sign, since it is an insulator whose Ru has a d orbital of the minority spin that is 79% full.", "Spin–orbit coupling is added to the collinear state by second variation. In r²SCAN the spin moments within atomic spheres are Ru1 ±1.41; Ru2 ±1.09; O2 ±0.14 and 0.00; O3 ±0.08 and 0.00 μB. Without spin–orbit coupling, and on a rough k-mesh, the gap is about 0.1 eV.", "The spins come out lying in the plane at right angles to [−0.06 0.06 1]. Along [−0.06 0.06 1] they cost 1.72 meV per magnetic atom more, so K = −4.16 MJ/m³, to within about 0.03 from the k-points and their smearing. The order has less symmetry than the crystal, and this is for the domain whose spins are reversed by the shortest step along a and kept by that along [110].", "In meV per magnetic atom, the energy along [1 −1 0.03] less that along [−0.06 0.06 1] is made of −1.72 from spin–orbit coupling in second variation and +0.00 from the dipolar fields between the atoms (without a sample's shape). Half the change in each element's spin–orbit energy is Ca +0.00, Bi −0.02, Ru −1.73, O −0.02. That splits what two elements cause together equally between them, and would add up to the first part if second order were exact.", "Orbital moments are means over a site's atoms, projected on orthogonalised (Löwdin) atomic orbitals, in second variation, and positive where parallel to the atom's spin.", "The dipolar part is summed over the spin density of the run without spin–orbit coupling. It leaves out each atom's field on itself, taking an atom to be all the points that lie nearest to it.", "In its projected form, r²SCAN sees the spin density only along the direction that is being tested, so a tilt of the spins away from that direction has no exchange field. Symmetry lets the spins cant when they lie along some of these directions. The projected form leaves out the energy of that canting, which can exceed the whole anisotropy, and reverse its sign. Second variation in the multicollinear form, which includes canting but can also give an ion a false anisotropy, above all one of spin ½, would make the whole energy along [1 −1 0.03] less that along [−0.06 0.06 1] −1.33 meV per magnetic atom, in place of −1.72.", "The finest k-mesh has 256 points, with a smearing of 0.05 eV. The directions are compared by their free energies at that smearing. The PAW data and the cutoff, of 594 eV, are the defaults of the DFT code.", "The remaining notes are on the crystal's structure and ground state.", "In its magnetic order, a distortion shifts atoms by up to 0.05 Å, which is averaged out in the structure that is given.", "Without a U, the gap in r²SCAN of a compound with moments on an open d shell can be several times too narrow."]}, "run_times": {"this_property": ["r²SCAN single point (44 atoms, 32 k-points, spin-polarised): 17 s on 16 vCPUs (Intel Xeon).", "NumPy and SciPy, dipolar sum over the spin density: 11 s on 16 vCPUs (Intel Xeon).", "r²SCAN single point with force-theorem magnetic anisotropy, continued from the converged state, 3 runs (44 atoms, 32 k-points, spin-polarised): from 99 s to 7.5 min (256-point k-mesh for the non-self-consistent bands) on 16 vCPUs (Intel Xeon), summing to 16 min.", "Together these used 4.3 vCPU-hours."]}}